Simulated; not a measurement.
{"formula": "RbKHg2As2", "space_group": "P-3m1", "property": "lattice thermal conductivity", "of": {"temperature_K": 600}, "method": {"name": "the phonons' Boltzmann equation with three-phonon, four-phonon and isotope scattering but none by electrons, and wave-like tunnelling between branches, on forces from r²SCAN+rVV10", "program": "The DFT code, phono3py 4.13 and FourPhonon 1.3, with our own scripts for the force constants", "known_error": "In our tests near 300 K, some in PBEsol, crystals that were too anharmonic for this method or had imaginary modes came out at 0.3 to 4 times the measured value."}, "notes": ["Rb and K are ordered here on sites with like surroundings, over which a real sample may mix them at random. The conductivity is the ordered model's. Scattering by disorder is left out, so the disordered alloy's may be several times lower, above all where it mixes unlike masses.", "The supercells' electrons are smeared by 0.2 eV, which weakens any anomaly that comes from the Fermi surface.", "Wavevectors q are in the reciprocal axes of the conventional cell.", "The values leave out spin–orbit coupling."], "caution": "Some of these results are doubtful; see the notes after them.", "values": {"conductivity_W_per_m_K": null}, "structure": {"cell": {"a": 4.55, "c": 10.084}, "sites": [["Rb", "1a", 0, 0, 0], ["K", "1b", 0, 0, 0.5], ["Hg", "2d", "1/3", "2/3", 0.2624], ["As", "2d", "1/3", "2/3", 0.7424]], "relaxed_in": "r²SCAN+rVV10", "starting_structure": "a calculated one from the Open Quantum Materials Database"}, "ground_state": {"method": "r²SCAN+rVV10", "program": "dft", "energy_above_hull_meV_per_atom": 0, "magnetic_order": "none"}, "notes_on_the_results": {"notes": ["The conductivity isn't settled, since in displacements as large as thermal motion's at 600 K the cubic forces are 39.3% of the harmonic ones, and we trust force constants of the lattice at rest only up to 30%. The fitted force constants give no imaginary phonon.", "Its phonons' widths are on average 8.7% of their frequencies, where we trust this perturbation theory only up to 8%. Without four-phonon scattering, whose calculated rates are unsure once they are so high, the mean width would be 4.4%. The solution itself came to 0.58 W/(m K), as a mean over directions. That and the figures below may be far off, and count as no values. In our tests, crystals that were too anharmonic mostly came out at 0.4 to 0.9 times their measured conductivities, but CuI at 4 times. The force constants were fitted to the forces in 124 randomly displaced supercells, without the long-range forces of Born charges, which need a gap.", "By direction, the solution came to 0.73 W/(m K) in the plane of a and b, and 0.28 along c.", "In r²SCAN+rVV10 the crystal has no gap, or one of under 0.1 eV. Heat that electrons carry, which is most of a good metal's, is left out, and so is their scattering of phonons. In our test, InAs, InSb and black phosphorus, whose calculated gaps are under 0.1 eV, came within 13% of their measured conductivities. Cu, TiC and θ-TaN came within 15% of the lattice's part in published calculations that have that scattering, but W was 4 times as high. Al was about 2 to 3.5 times as high as published even without it. TiN, HfN, TaC and NbC, which were checked for their high values, were 4 to 9 times as high as published lattice parts.", "The heat capacity is 1.37 MJ/(m³ K). In displacements as large as classical thermal motion's, the cubic forces are 39% of the harmonic ones. The strongest bonds set that figure, which says little of a loosely held atom. Over all the modes, most of which carry little heat, the phonons' widths are on average 8.7% of their frequencies, and would be 4.4% without four-phonon scattering. Four-phonon collisions make 35% of the scattering of those that carry the heat.", "Half of the heat is carried by phonons below 32 cm⁻¹, and nine tenths below 107, in a spectrum that reaches 205 and whose widest gap runs from 132 to 153. Half is carried by free paths of over 7.0 nm, in modes that hold 1.1% of the heat capacity. Half is carried by phonons that are faster than 1.6 km/s, and half by those that live longer than 3.9 ps. These medians follow whichever modes still carry the heat, so more scattering can raise them. Those figures are of the mean over directions. In the worst one, half of the heat is carried by modes that hold 0.22% of the heat capacity, and the carriers' velocities have a median component that way of 1.1 km/s, and their lifetimes a median of 8.3 ps. In the best, those are 0.70%, 1.4 km/s and 3.6 ps.", "By frequency, in steps of 20 cm⁻¹ from zero, the shares of the heat are 31, 32, 15, 9, 3, 2, 0, 0 and 4%, with 4% above 180. By branch, counted from the lowest at each wavevector, the first 6 carry 13, 19, 28, 6, 7 and 5%, and the other 12 together 22%.", "These are the 8 modes with the largest shares of the heat on this mesh of 2,023 wavevectors, each with its number of equivalent wavevectors, its frequency, speed and lifetime, and their joint share: branch 3 at q = (1/17, 0, 0), ×6, 19 cm⁻¹, 3.8 km/s, 27 ps, 9.3%; branch 2 at q = (1/17, 0, 0), ×6, 10 cm⁻¹, 1.8 km/s, 52 ps, 4.2%; branch 3 at q = (0, 1/17, 1/7), ×6, 21 cm⁻¹, 3.4 km/s, 14 ps, 3.3%; branch 3 at q = (1/17, 0, 1/7), ×6, 22 cm⁻¹, 3.5 km/s, 12 ps, 3.1%; branch 3 at q = (0, 0, 1/7), ×2, 10 cm⁻¹, 2.1 km/s, 70 ps, 2.7%; branch 3 at q = (1/17, 1/17, 1/7), ×12, 33 cm⁻¹, 3.1 km/s, 5.5 ps, 1.8%; branch 3 at q = (1/17, 1/17, 0), ×6, 32 cm⁻¹, 3.4 km/s, 8.3 ps, 1.7%; branch 1 at q = (1/17, 0, 1/7), ×6, 11 cm⁻¹, 1.6 km/s, 28 ps, 1.5%. The modes nearest Γ also stand for the longer waves that the mesh misses, so their shares, and those of the lowest frequencies, depend on the mesh. The four-phonon rates are sampled at random, so the lifetime and share of a mode that is scattered mostly that way can be far off.", "It would be 81% higher without four-phonon scattering, the same with one isotope of each element, and 1% lower by relaxation times, which treat every collision as resisting the flow. The rise without four-phonon scattering is more than those collisions' share suggests, partly since it rests on modes with little other scattering, which are sampled coarsely. Tunnelling between modes gives 12% of it, or 0.07 W/(m K), which is left out of the shares of the heat above. Our own correction for the longest sound waves, which phono3py's mesh samples poorly, gives 11% of the conductivity. In grains of 100 nm, whose walls scatter every phonon, it is 0.48 W/(m K), or 83% as much. That includes 0.07 W/(m K) of tunnelling, which was calculated again with the walls' scattering added to the modes' widths. Of the heat in those grains, tunnelling aside, half is carried below 37 cm⁻¹ and nine tenths below 165, and the lowest three branches carry 51%. With tunnelling, the conductivity within such a grain is 0.61 W/(m K) along a, 0.61 along b and 0.22 along c. Tunnelling isn't calculated again for the mean values without four-phonon scattering and with one isotope of each element, but is held at 0.07 W/(m K).", "By the fitted force constants, the lowest optical mode at Γ is 35 cm⁻¹, moving the atoms mostly perpendicular to c, with 77% of its kinetic energy on Hg and 23% on As; and the lowest mode of the waves that double the cell, at A, is 23 cm⁻¹, moving the atoms mostly perpendicular to c, with 69% of its kinetic energy on Hg and 23% on As. Under 40 cm⁻¹ the fit can be off by tens of cm⁻¹, and can hide a weak instability. A mode can be low because its atoms are heavy, so these shares needn't show which atom is held most loosely.", "At 600 K its phonons are strongly damped. Heat then also shifts their frequencies, which is left out, and can change the value by a third or more.", "A separate calculation of its harmonic spectrum, by frozen waves, found no imaginary mode at its own wavevectors.", "The remaining notes are on the crystal's structure and ground state.", "The ground state's bands, in r²SCAN+rVV10, touch or overlap only slightly, and that functional can close a real gap."]}, "run_times": {"this_property": ["Drawing of randomly displaced supercells: 1 s on 4 vCPUs (AMD EPYC).", "r²SCAN+rVV10 single point, 128 runs: from 7 s (18 atoms, 36 k-points) to 1.7 min (30 atoms, 64 k-points) on 16 vCPUs, summing to 75 min.", "phono3py and FourPhonon, phonon Boltzmann transport with three-phonon scattering and randomly sampled four-phonon processes, after a fit of force constants to given forces (6 atoms, 2,023 three-phonon q-points): 2.2 min on 16 vCPUs (Intel Xeon).", "Together these used 21 vCPU-hours."]}}